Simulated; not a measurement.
{"formula": "ScAu2Si", "space_group": "Cmcm", "property": "electric field gradients and quadrupole couplings", "method": {"name": "r²SCAN", "program": "dft", "known_error": "These runs use's own PAW data, which differ from the ground state's."}, "notes": ["The gradients are for atoms at rest. Vzz is the tensor's principal value of largest size. A coupling is the size of eQVzz/h, for the isotope's tabulated quadrupole moment Q (Stone, IAEA, INDC(NDS)-0833, 2021).", "Spin–orbit coupling is left out, which can move the gradients at and beside Au. In our tests it moved some heavy elements' by next to nothing, and Bi's in Bi₂Se₃ by over half."], "caution": "Some of these results are doubtful; see the notes after them.", "structure": {"cell": {"a": 4.01, "b": 10.02, "c": 6.975}, "sites": [["Sc", "4c", 0, 0.0644, 0.25], ["Au", "8f", 0, 0.3654, 0.047], ["Si", "4c", 0, 0.7798, 0.25]], "relaxed_in": "r²SCAN", "starting_structure": "a calculated one from the Alexandria database"}, "values": {"sites": {"Sc": {"Vzz_1e21_V_per_m2": 0.72, "asymmetry": 0.62, "isotope": "45Sc", "quadrupole_coupling_size_MHz": 3.81, "highest_NQR_line_MHz": 0.784}, "Au": {"Vzz_1e21_V_per_m2": 8.43, "asymmetry": 0.81, "Vzz_axis": "along a", "isotope": "197Au", "quadrupole_coupling_size_MHz": 112, "highest_NQR_line_MHz": 61.5}, "Si": {"Vzz_1e21_V_per_m2": 2.34, "asymmetry": 0.85}}}, "ground_state": {"method": "r²SCAN", "program": "dft", "energy_above_hull_meV_per_atom": 56, "magnetic_order": "none"}, "notes_on_the_results": {"notes": ["By Löwdin's projections in the DFT code, Au's d orbitals hold 9.59 electrons, and dxy + dx²−y² − (dxz + dyz)/2 − dz² is +0.01, with z along the axis of Vzz. These counts move charge from anions to cations, so they compare only between sites with like neighbours, and to about 0.03 electron. A positive imbalance makes Vzz more positive, but uneven p orbitals, which aren't counted, often outweigh it.", "The gradient at Au is less sure than the known error says. Those of linear gold(I) were 11 to 38% too small, and those of square-planar gold(III) up to 1.9 mm/s off, most of all where the measured one is near zero.", "At Sc and Si, a coarser mesh of k-points may change the gradient by up to a quarter, or by 0.04 × 10²¹ V/m² where it is small.", "Where the asymmetry is near 1, Vzz's sign and axis say little."]}, "run_times": {"this_property": ["r²SCAN single point with electric field gradients (8 atoms, 2,880 k-points): 1.8 min on 4 vCPUs (Intel Xeon).", "r²SCAN single point with electric field gradients on a coarser k-mesh as a check (8 atoms, 1,344 k-points): 85 s on 4 vCPUs (Intel Xeon).", "r²SCAN single point (8 atoms, 600 k-points): 29 s on 4 vCPUs (AMD EPYC).", "Together these used 15 vCPU-minutes."]}}